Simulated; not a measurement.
{"formula": "Ra3MgTaNbO9", "space_group": "P3m1", "property": "refractive index and optical absorption", "method": {"name": "r²SCAN by independent particles, moved to HSE06's gap, without excitons, local fields, phonons or spin–orbit coupling", "program": "dft", "known_error": "In our tests on 54 crystals with direct gaps over 1.2 eV, it missed the refractive index measured below the gap by 3% on average, while Abbe numbers were about a quarter too high, and absorption near the edge was often only half the measured."}, "notes": ["The onsets share the error of HSE06's gap. In our tests on 35 oxides of early transition metals to which it gave over 4 eV, HSE06's gap was always wider than the measured one, mostly an edge of absorption, by 1.0 eV on average.", "The remaining notes are on the crystal's structure and ground state.", "Nearly all the compounds of Ra from which the hull is built are copies of like elements' compounds, so a missing competing phase is likelier than usual.", "In a wide-gap oxide of Ti, V, Nb, Ta, Mo or W, the gap in r²SCAN is typically 0 to 15% below the measured edge of absorption, by our tests."], "caution": "Some of these results are doubtful; see the notes after them.", "values": {"refractive_index_at_long_wavelengths": 2.08, "electronic_permittivity": 4.33, "refractive_index_at_589_nm": 2.13, "refractive_index_at_589_nm_by_polarisation": {"across c": 2.14, "along c": 2.11}, "birefringence_at_long_wavelengths": 0.021, "birefringence_at_589_nm": 0.024, "abbe_number": 32, "onset_of_direct_absorption_at_1_per_μm_eV": 4.75, "onset_above_band_gap_eV": 0.18, "onset_of_direct_absorption_at_10_per_μm_eV": 4.99, "direct_absorption_at_589_nm_per_μm": 0, "efficiency_of_an_ideal_solar_cell_0.5_μm_thick_by_direct_absorption_percent": 0.0}, "structure": {"cell": {"a": 5.866, "c": 7.201}, "sites": [["Ra", "1a", 0, 0, 0], ["Ra", "1b", "1/3", "2/3", 0.3355], ["Ra", "1c", "2/3", "1/3", 0.6672], ["Mg", "1a", 0, 0, 0.5039], ["Ta", "1b", "1/3", "2/3", 0.8249], ["Nb", "1c", "2/3", "1/3", 0.1785], ["O", "3d", 0.1736, 0.8264, 0.6767], ["O", "3d", 0.499, 0.501, 0.9993], ["O", "3d", 0.8262, 0.1738, 0.3228]], "relaxed_in": "r²SCAN", "starting_structure": "a guess, made by putting other elements into another crystal's structure, with its cell estimated from like compounds, by learned potentials and a fit to DFT's volumes"}, "ground_state": {"method": "r²SCAN", "program": "dft", "energy_above_hull_meV_per_atom": 0, "magnetic_order": "none"}, "notes_on_the_results": {"notes": ["Every transition is moved up by 0.98 eV, which makes the least direct gap 4.64 eV, as in HSE06. The band gap in HSE06 is 4.56 eV, and without phonons nothing is absorbed between the two.", "The transition across r²SCAN's least direct gap, at Γ, is weak: its Kane energy 2|p|²/m is 0.19 eV, as a mean over polarisations (0.29 across c and 0.00 along c). That is summed over the 2 transitions within about 0.03 eV of the lowest. The first transition at that point whose mean Kane energy is 1 eV or more lies 0.17 eV higher.", "The polarisations' onsets lie close together: their spread, from where one reaches 1 per μm to where all do, is 0.03 eV.", "Up to 12 eV, the mean ε₂, smoothed by 0.1 eV, has peaks of 5.4 at 5.9 eV, 5.8 at 7.0 eV and 5.8 at 10.3 eV.", "Spin–orbit coupling, which is left out, narrows the least direct gap by 0.20 eV, and may move the onsets by as much."]}, "run_times": {"this_property": ["HSE06 single point with band energies (15 atoms, 36 k-points, bands at 3 k-points): 59 s on 16 vCPUs (Intel Xeon).", "r²SCAN single point with independent-particle optics, 2 runs (15 atoms, 100 k-points): 46 s (1 k-point for the optics, 52 empty bands) and 25 min (71 empty bands, k·p interpolation between the k-points) on 4 vCPUs (Intel Xeon).", "Together these used 2.0 vCPU-hours."]}}